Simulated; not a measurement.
{"reaction": "PtCp2 + H2O → PtCp(OH) + CpH", "what": "Exchange of Cp in bis(cyclopentadienyl)platinum with H2O, in the gas", "ligands": {"Cp": "cyclopentadienyl", "OH": "hydroxo"}, "about": "Each species is calculated as one uncharged molecule in vacuum, in its lowest form found, whatever its form in a real solid, liquid or vapour. Molecules are chosen to fill series, and some have never been made.", "series": ["Exchange of Cp in MCp2 with H2O, in the gas", "Exchange of X in PtX2 with H2O, in the gas"], "method": {"program": "The DFT code, in Gaussian basis sets, with all electrons and scalar relativity (X2C).", "structures": "Shapes, conformers and spins were searched with the learned potential OrbMol-v2. The lowest few of each spin were then relaxed in PBE0-D3(BJ), which also gave the harmonic vibrations. That used x2c-TZVPPall on C and H, and the energies' basis on other atoms.", "energies": "Single points on those structures, each with a search for lower electronic states, in x2c-TZVPPall (quadruple zeta from K on) with added diffuse functions, and with no counterpoise correction. Open shells are unrestricted, and so is a singlet where that lowers it. Each species has the spin that is lowest in ωB97M-V, which is the main method. ωB97M(2) is a double hybrid. Its second-order term can fail badly for a partly filled d shell, above all in the first row.", "CCSD(T)": "On restricted Hartree–Fock orbitals, in x2c-TZVPPall, plus MP2's change on going to x2c-QZVPPall with added diffuse functions. Hf to Hg instead have cc-pwCVTZ-PP and cc-pwCVQZ-PP, with core potentials. The valence is correlated, with any shells just under it, and the rest is frozen. It isn't extrapolated to a complete basis.", "thermal_terms": "An ideal gas at 1 bar, of rigid rotors with PBE0-D3(BJ)'s unscaled harmonic vibrations. The entropy of modes under about 100 cm⁻¹ is damped by Grimme's formula. Only one conformer counts, so entropies and free energies of floppy molecules are rough. All the methods share these terms, and the spin–orbit shift.", "charges_and_bond_orders": "Intrinsic charges and spin populations come from the DFT code's own form of intrinsic atomic orbitals, and bond orders are Wiberg–Mayer indices in similar orbitals.", "spin_orbit_coupling": "Its shift is that of self-consistent two-component PBE0, in a triple-zeta basis with spin–orbit core potentials on heavy atoms. A light degenerate radical has its first-order lowering instead, and a free F, Cl or Br atom has its hydride's shift plus that lowering (an atom's from the DFT code's built-in PBE atom)."}, "check_against_measurements": "This reaction counts as unchecked, as the check had too few cases like it. On 30 measured exchange enthalpies (nearly all the mean, per ligand, of replacing all of a centre's halides, methyls or hydrides with HF or water), ωB97M-V is off by a mean of 5 kJ/mol (11%), and passes the marks that were set beforehand.", "check_of_the_search": "Of 139 random reactions that were searched again, with 2.5 times the effort and other random starts, 0 of 263 species and 2 of 32 saddles came out over 4 kJ/mol lower. The largest fall in a barrier was 41 kJ/mol (13%). The reaction enthalpies moved by a mean of 0.1 kJ/mol (0.04%). That leaves out 1 whose repeat hadn't ended.", "products_less_reactants": {"enthalpy_at_298_K_kJ_per_mol": {"ωB97M-V": 113.3, "PBE0-D3(BJ)": 115.1, "r²SCAN-D4": 99.5, "ωB97M(2)": 123.2, "CCSD(T)": 111.2}, "agreement": "The 5 values agree on its sign. They span 24 kJ/mol, or 21% of ωB97M-V's.", "its_parts_kJ_per_mol": {"ωB97M-V electronic energy": 114.1, "spin–orbit shift": -1.3, "PBE0-D3(BJ) zero-point energy": 5.6, "heating to 298 K": -5.1}, "PBE0-D3(BJ)_entropy_at_298_K_J_per_mol_K": 28, "ωB97M-V_Gibbs_energy_at_1_bar_kJ_per_mol": {"298 K": 105, "500 K": 98, "700 K": 92}, "D3(BJ)_dispersion's_part_of_PBE0's_value_kJ_per_mol": 11.4}, "barrier": {"path": "One step, in the reactant's spin, in which one molecule of the co-reactant binds to the centre, and passes a hydrogen to the leaving ligand's donor atom. No other mechanism was searched, and one may be faster. Any complex of the two reactants isn't calculated here. Where a Lewis acid meets a base such as NH3 or H2O, the barrier from their complex can be higher by 100 kJ/mol or more.", "search": "It's the lowest found in 24 tries with the learned potential OrbMol-v2, refined in PBE0-D3(BJ). It was followed downhill to both sides in PBE0-D3(BJ) too.", "check_against_measurements": "This kind of step is unchecked, as the check had no such case. A check on 9 measured activation energies (of β-hydride elimination from alkyls of B, Al and Ga, and of the decay of SiH4, Si2H6 and GeH4) missed its marks, as only 5 gave a saddle in PBE0. With ωB97M-V added for such saddles, 9 of the same cases give one, and ωB97M-V is off by a mean of 10 kJ/mol (6.3%), and most on Si2H6, whose saddle lies under its products. Its changes between like molecules are 83% off, and too few are clear for a verdict.", "notes": ["In enthalpy the saddle lies below the separate products, so parting those takes more than this barrier."], "from_the_separate_reactants_to_the_saddle_without_tunnelling": {"enthalpy_at_298_K_kJ_per_mol": {"ωB97M-V": 56.0, "PBE0-D3(BJ)": 45.1, "r²SCAN-D4": 31.0, "ωB97M(2)": 60.2, "CCSD(T)": 66.9}, "agreement": "The 5 values agree on its sign. They span 36 kJ/mol, or 64% of ωB97M-V's.", "its_parts_kJ_per_mol": {"ωB97M-V electronic energy": 64.4, "spin–orbit shift": -0.3, "PBE0-D3(BJ) zero-point energy": -1.8, "heating to 298 K": -6.3}, "PBE0-D3(BJ)_entropy_at_298_K_J_per_mol_K": -154, "ωB97M-V_Gibbs_energy_at_1_bar_kJ_per_mol": {"298 K": 102, "500 K": 133, "700 K": 164}, "D3(BJ)_dispersion's_part_of_PBE0's_value_kJ_per_mol": -10.3}, "saddle_in_PBE0-D3(BJ)": {"imaginary_wavenumber_cm⁻¹": 1174, "breaking": [{"bond": "O–H", "length_Å": 1.252, "order": 0.38}, {"bond": "Pt–C", "length_Å": 3.061, "order": 0.03}], "forming": [{"bond": "C–H", "length_Å": 1.359, "order": 0.43}, {"bond": "Pt–O", "length_Å": 2.05, "order": 0.42}], "moving_hydrogen's_intrinsic_charge_e": 0.3, "centre's_intrinsic_charge_e": 0.79, "atoms_Å": "Pt 0.000 0.000 0.000; C 0.743 2.466 0.617; C 0.873 1.345 1.551; C 1.823 0.437 1.018; C 1.986 0.822 -0.352; C 1.436 2.165 -0.517; H 0.125 3.335 0.784; H 0.507 1.343 2.566; H 2.284 -0.399 1.519; H 2.660 0.345 -1.048; H 1.477 2.747 -1.425; C -2.040 -1.544 -1.682; C -1.734 -2.852 -1.160; C -0.396 -2.966 -0.917; C 0.254 -1.765 -1.366; C -0.750 -0.899 -1.894; H -2.893 -1.341 -2.318; H -2.480 -3.596 -0.907; H 0.103 -3.800 -0.444; H 1.309 -1.707 -1.594; H -0.578 -0.116 -2.620; O -1.977 -0.220 0.494; H -2.283 -0.918 -0.500; H -2.048 -0.748 1.293"}}, "rates": {"method": "Transition-state theory for this one path, with no tunnelling or recrossing, for a free precursor molecule in 100 Pa of the co-reactant. It's capped where the step or its reverse would outrun the collisions of hard spheres 5 Å across. Where the two bind by over about 90 kJ/mol, most of the precursor can be held as their complex, and reacts more slowly than this. It's the forward rate alone, in the high-pressure limit, so a small molecule at a reactor's pressure can be far slower, and a surface far faster. The rates aren't checked against measurements, and an error of 10 kJ/mol changes one 8-fold at 300 °C. The methods share their entropies, whose error can be tenfold too, and isn't in the spread.", "200 °C": {"log10_of_the_rate_per_s": {"ωB97M-V": -4.2, "PBE0-D3(BJ)": -4.4, "r²SCAN-D4": -2.7, "ωB97M(2)": -5.3, "CCSD(T)": -5.4}, "spread_across_methods_in_powers_of_ten": 2.7, "in_ωB97M-V": {"set_by": "the saddle", "ΔH_kJ_per_mol": 56, "log10_of_the_prefactor_of_exp(−ΔH/RT)_per_s": 1.9}}, "300 °C": {"log10_of_the_rate_per_s": {"ωB97M-V": -3.1, "PBE0-D3(BJ)": -2.2, "r²SCAN-D4": -0.8, "ωB97M(2)": -3.5, "CCSD(T)": -4.1}, "spread_across_methods_in_powers_of_ten": 3.3, "in_ωB97M-V": {"set_by": "the saddle", "ΔH_kJ_per_mol": 56, "log10_of_the_prefactor_of_exp(−ΔH/RT)_per_s": 2.0}}, "400 °C": {"log10_of_the_rate_per_s": {"ωB97M-V": -2.3, "PBE0-D3(BJ)": -1.4, "r²SCAN-D4": -0.3, "ωB97M(2)": -2.6, "CCSD(T)": -3.1}, "spread_across_methods_in_powers_of_ten": 2.8, "in_ωB97M-V": {"set_by": "the saddle", "ΔH_kJ_per_mol": 57, "log10_of_the_prefactor_of_exp(−ΔH/RT)_per_s": 2.2}}}, "species": [{"species": "PtCp2", "name": "bis(cyclopentadienyl)platinum", "formula": "C10H10Pt", "spin": "singlet", "spins_tried": ["singlet", "triplet"], "starts_relaxed": {"by the learned potential": 66, "by DFT, until clearly higher": 5}, "in_PBE0-D3(BJ)": {"bonds_to_the_centre": [{"ligand": "Cp", "count": 2, "binds": "by 3 of its 5 possible donor atoms", "distances_Å": {"Pt–C": [2.103, 2.233, 2.233, 2.766, 2.766]}, "sum_of_those_bonds'_orders": 1.18, "ligand's_intrinsic_charge_e": -0.32}], "angles_degrees": {"Cp–Pt–Cp": [180]}, "centre's_charge_e": {"intrinsic": 0.63, "Bader": 0.28}, "dipole_moment_D": 0.0, "highest_filled_level_eV": -5.18, "orbital_gap_eV": 3.5, "zero_point_energy_kJ_per_mol": 438.2, "entropy_at_298_K_J_per_mol_K": 408, "strongest_harmonic_infrared_bands_[cm⁻¹,km/mol]": [[622, 42], [730, 100], [831, 63], [925, 29], [1386, 44]], "atoms_Å": "Pt 0.000 0.000 0.000; C -0.092 1.840 1.013; C 0.618 0.985 1.907; C 2.033 1.044 1.558; C 2.149 1.702 0.374; C 0.810 2.080 -0.065; H -1.098 2.213 1.122; H 0.228 0.610 2.841; H 2.823 0.549 2.104; H 3.048 1.834 -0.208; H 0.595 2.700 -0.922; C -2.035 -1.043 -1.556; C -2.148 -1.702 -0.372; C -0.808 -2.080 0.064; C 0.091 -1.840 -1.016; C -0.621 -0.983 -1.907; H -2.826 -0.548 -2.099; H -3.046 -1.834 0.212; H -0.592 -2.701 0.920; H 1.098 -2.211 -1.128; H -0.233 -0.607 -2.842"}}, {"species": "H2O", "name": "water", "formula": "H2O", "smiles": "O", "spin": "singlet"}, {"species": "PtCp(OH)", "name": "(cyclopentadienyl)(hydroxo)platinum", "formula": "C5H6OPt", "spin": "singlet", "spins_tried": ["singlet", "triplet"], "electronic_energies_of_other_low_spins_over_this_one_kJ_per_mol": {"triplet": {"ωB97M-V": 31.3, "PBE0-D3(BJ)": 35.9, "r²SCAN-D4": 38.1, "ωB97M(2)": 49.1}}, "starts_relaxed": {"by the learned potential": 66, "by DFT, until clearly higher": 4}, "in_PBE0-D3(BJ)": {"bonds_to_the_centre": [{"ligand": "Cp", "count": 1, "binds": "by 3 of its 5 possible donor atoms", "distances_Å": {"Pt–C": [2.063, 2.139, 2.139, 2.766, 2.767]}, "sum_of_those_bonds'_orders": 1.61, "ligand's_intrinsic_charge_e": -0.12}, {"ligand": "OH", "count": 1, "distances_Å": {"Pt–O": 1.893}, "bond_order": 0.72, "relaxed_force_constant_N_per_m": 382, "ligand's_intrinsic_charge_e": -0.46}], "angles_degrees": {"Cp–Pt–O": [177]}, "centre's_charge_e": {"intrinsic": 0.58, "Bader": 0.46}, "dipole_moment_D": 3.18, "highest_filled_level_eV": -6.19, "orbital_gap_eV": 3.6, "zero_point_energy_kJ_per_mol": 256.7, "entropy_at_298_K_J_per_mol_K": 352, "strongest_harmonic_infrared_bands_[cm⁻¹,km/mol]": [[655, 117], [731, 66], [812, 68], [865, 59], [3851, 66]], "atoms_Å": "Pt 0.000 0.000 0.000; C 2.101 0.901 -1.558; C 2.304 -0.424 -1.471; C 1.969 -0.832 -0.083; C 1.901 0.340 0.726; C 1.632 1.365 -0.228; H 2.169 1.521 -2.439; H 2.571 -1.104 -2.266; H 2.105 -1.833 0.300; H 1.952 0.419 1.800; H 1.453 2.401 0.019; O -1.853 -0.300 -0.241; H -2.108 -0.400 -1.163"}}, {"species": "CpH", "name": "cyclopentadiene", "formula": "C5H6", "smiles": "C1=CCC=C1", "spin": "singlet"}], "run_times": ["search over shapes, conformers and spins, with the learned potential OrbMol-v2, 4 runs (3 to 21 atoms): 13 to 156 s each on 4 vCPUs (AMD EPYC, Intel Xeon).", "PBE0-D3(BJ) relaxations and vibrations, in the DFT code (21 atoms): 679 s on 16 vCPUs (AMD EPYC).", "single points in four functionals, with PBE0's charges and bond orders, in the DFT code, 2 runs (21 to 24 atoms): 338 to 473 s each on 16 vCPUs (AMD EPYC).", "PBE0-D3(BJ) relaxations and vibrations, in the DFT code, 2 runs (3 to 11 atoms): 7 to 23 s each on 4 vCPUs (AMD EPYC).", "single points in four functionals, with PBE0's charges and bond orders, in the DFT code, 2 runs (3 to 11 atoms): 13 to 40 s each on 4 vCPUs (AMD EPYC).", "PBE0-D3(BJ) relaxations and vibrations, in the DFT code (13 atoms): 612 s on 8 vCPUs (AMD EPYC).", "single points in four functionals, with PBE0's charges and bond orders, in the DFT code, 2 runs (13 atoms): 207 to 480 s each on 8 vCPUs (AMD EPYC).", "PBE0 single points without and with spin–orbit coupling, in the DFT code, 2 runs (21 to 24 atoms): 48 to 54 s each on 8 vCPUs (AMD EPYC, Intel Xeon).", "CCSD(T) in a triple-zeta basis, and MP2 in a quadruple-zeta one, in the DFT code, 2 runs (21 to 24 atoms): 36 to 53 s each on one H200.", "PBE0 single points without and with spin–orbit coupling, in the DFT code, 3 runs (3 to 13 atoms): 3 to 33 s each on 4 vCPUs (AMD EPYC).", "CCSD(T) in a triple-zeta basis, and MP2 in a quadruple-zeta one, in the DFT code (3 atoms): 3 s on 4 vCPUs (AMD EPYC).", "CCSD(T) in a triple-zeta basis, and MP2 in a quadruple-zeta one, in the DFT code (13 atoms): 630 s on 16 vCPUs (Intel Xeon).", "CCSD(T) in a triple-zeta basis, and MP2 in a quadruple-zeta one, in the DFT code (11 atoms): 24 s on 8 vCPUs (AMD EPYC).", "search for the saddle point, with the learned potential OrbMol-v2 (24 atoms): 841 s on 4 vCPUs (AMD EPYC).", "PBE0-D3(BJ) saddle search and vibrations, in the DFT code (24 atoms): 919 s on 16 vCPUs (AMD EPYC)."]}